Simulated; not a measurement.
{"formula": "Rb3NiF7", "space_group": "P4/mbm", "property": "relaxed structure and formation energy", "method": {"name": "r²SCAN+U (U = 2.4 eV on Ni)", "program": "dft", "known_error": "On oxides and halides with a U in our tests, it missed measured formation enthalpies by 0.03 eV per atom and volumes by 1% on average. Its competing phases and elements may have used any of our builds. Put on one zero, their energies agreed within 0.13 meV per atom in nine of ten, but about one magnetic run in fifty ended in another state."}, "notes": ["A learned potential took the relaxation's first steps, and DFT finished it. No distortion of lower symmetry was looked for, except any that an order of spins or orbitals brings, so the crystal may be unstable against one.", "The hull is built from a list of measured and predicted phases of these elements, in the same method. Most of those were relaxed by a learned potential and then loosely by DFT, which in a few left the potential's cell as it was.", "The energies of the metals with a U, and of O₂, F₂ and Cl₂, each have a shift that is fitted to measured formation enthalpies.", "In our tests on fluorides of Cr and Co, the method favoured the metal's higher valence by about 0.2 eV per metal atom, which bears on the energy above the hull.", "A label such as Rb1 counts that element's sites, in the structure's order.", "The formation energy is relative to bcc Rb, Ni's fitted energy and F₂'s fitted energy.", "Our list of phases has no other structure of this formula, so none was compared.", "In a compound of low-spin Fe, Co or Ni without moments, the gap in r²SCAN+U can be too wide as well as too narrow."], "structure": {"cell": {"a": 7.924, "c": 5.847}, "sites": [["Rb", "2a", 0, 0, 0], ["Rb", "4h", 0.189, 0.689, 0.5], ["Ni", "2d", 0, 0.5, 0], ["F", "2b", 0, 0, 0.5], ["F", "4g", 0.1585, 0.6585, 0], ["F", "8k", 0.3888, 0.8888, 0.2167]], "relaxed_in": "r²SCAN+U (U = 2.4 eV on Ni)", "before_relaxation": {"source": "a measured one from the Crystallography Open Database", "space_group": "P4/mbm", "cell": {"a": 7.978, "c": 5.857}, "sites": [["Rb", "2a", 0, 0, 0], ["Rb", "4h", 0.195, 0.695, 0.5], ["Ni", "2d", 0, 0.5, 0], ["F", "2b", 0, 0, 0.5], ["F", "4g", 0.1587, 0.6587, 0], ["F", "8k", 0.3884, 0.8884, 0.2161]]}}, "values": {"formation_energy_eV_per_atom": -2.498, "energy_above_hull_meV_per_atom": 4, "band_gap_eV": 1.34, "gap_is_direct": false, "least_direct_gap_eV": 1.36, "density_g_per_cm3": 4.05, "volume_Å3_per_atom": 16.69, "magnetic_order": "none", "dimensions_of_bonding": 3, "is_polar": false, "nearest_neighbours_Å": {"Ni–F": 1.78, "Rb–F": 2.78}, "neighbours": {"Rb1": "6 F (2 at 2.92 and 4 at 2.98 Å) [RbF₆ octahedron; 8 more F at 3.45 Å]", "Rb2": "10 F at 2.78 to 2.96 Å", "Ni": "6 F at 1.78 Å [NiF₆ octahedron]", "F1": "6 Rb (4 at 2.88 and 2 at 2.92 Å)", "F2": "1 Ni at 1.78 Å and 4 Rb (2 at 2.94 and 2 at 2.98 Å)", "F3": "1 Ni at 1.78 Å and 3 Rb (1 at 2.78 and 2 at 2.96 Å)"}, "shortest_distances_of_other_pairs_Å": {"Rb–Ni": 3.61}, "lowest_mixture_of_other_formulas": [{"formula": "Rb2NiF6", "space_group": "Fm-3m", "share_of_atoms": 0.818, "formation_energy_eV_per_atom": -2.417, "structure_is_from": "the Materials Project"}, {"formula": "RbF", "space_group": "Fm-3m", "share_of_atoms": 0.182, "formation_energy_eV_per_atom": -2.881, "structure_is_from": "the Materials Project"}], "energy_above_that_mixture_meV_per_atom": 4}, "measured": ["Measured at an unlisted temperature: a = 7.978 Å and c = 5.857 Å (Hofmann and Hoppe, Zeitschrift für anorganische und allgemeine Chemie 458, 151, 1979; COD 1531513). The relaxed volume is 1.5% smaller. In the measured cell, the relaxed fractional coordinates put every atom within 0.07 Å of its measured place.", "Measured: volume 16.95 Å³/atom (diffraction)."], "notes_on_the_results": {"notes": ["The relaxed crystal is itself among the listed phases, one from the Materials Project, and the Materials Project or the COD lists a sample in its space group.", "No lower state came from starting with parallel spins.", "Occupations of the d shells' natural orbitals, out of 1 for each spin, with U = 2.4 eV on Ni: Ni, 1.00 × 3, 0.47, 0.46 in both spins.", "A run that starts from free atoms' orbitals, with high parallel spins, ends instead in another insulating state with moments of 1.5 μB. That lies 119 meV per atom above the lowest state that a search of the orbitals finds, with both on a starting guess that a learned potential had relaxed and DFT hadn't.", "The band gap is indirect, from Γ to R. The least direct gap lies at Z."]}, "run_times": {"relaxation_and_ground_state": ["r²SCAN+U single point, 7 runs (22 atoms): from 19 s (175 k-points) to 76 s (24 k-points, spin-polarised) on 4 vCPUs (Intel Xeon), summing to 5.1 min.", "r²SCAN+U search for the lowest filling of the orbitals, 2 runs (22 atoms, 8 k-points, spin-polarised, light settings): 73 s to 6.0 min each on 4 vCPUs.", "r²SCAN+U relaxation (22 atoms, 24 k-points, 5 steps): 38 s on 4 vCPUs (Intel Xeon).", "r²SCAN+U single point with band energies, 2 runs (22 atoms, 175 k-points): 14 s (bands at 20 k-points) and 17 s (bands at 39 k-points) on 16 vCPUs.", "Together these used 60 vCPU-minutes."]}}